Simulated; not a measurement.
{"formula": "Ni5Pt3", "space_group": "Cmmm", "property": "band gap", "method": {"name": "HSE06, without phonons or spin–orbit coupling", "program": "dft", "known_error": "In our tests HSE06 closed several narrow gaps, of up to 0.3 eV, and an optical one of 0.75 eV. A zero can also be false where the real crystal has a lower symmetry."}, "notes": ["The remaining notes are on the crystal's structure and ground state.", "r²SCAN can give a metal moments that are too large, or that the real one lacks, and can choose the wrong order."], "structure": {"cell": {"a": 7.197, "b": 7.467, "c": 3.736}, "sites": [["Ni", "2a", 0, 0, 0], ["Ni", "4e", 0.25, 0.25, 0], ["Ni", "4h", 0.2504, 0, 0.5], ["Pt", "2b", 0.5, 0, 0], ["Pt", "4j", 0, 0.2387, 0.5]], "relaxed_in": "r²SCAN", "starting_structure": "a calculated one from the Alexandria database"}, "values": {"band_gap_eV": 0.0}, "ground_state": {"method": "r²SCAN", "program": "dft", "energy_above_hull_meV_per_atom": 13, "band_gap_eV": 0.0, "band_gap_with_spin_orbit_eV": 0.0, "magnetic_order": "ferromagnetic"}, "notes_on_the_results": {"notes": ["Neither spin has a gap at the Fermi level in HSE06."]}, "run_times": {"this_property": ["HSE06 single point with band energies (8 atoms, 192 k-points, bands at 10 k-points, spin-polarised): 12 min on 16 vCPUs (AMD EPYC).", "HSE06 single point (8 atoms, 192 k-points, spin-polarised): 8.1 min on 16 vCPUs (AMD EPYC).", "Together these used 5.2 vCPU-hours."]}}